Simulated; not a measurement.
{"guest": "B", "face": "C49-TiSi₂(021)", "about": "B in place of Si, from the face inwards. That bears on whether it gathers at the face of a growing film of TiSi2, or is buried in it. The face was cut from the crystal with a = 3.54, b = 13.59, c = 3.57 Å, with Si outermost. By rev-vdW-DF2's static energies this ending would take up more Si even at the film's Si-poor limit, so the real face would probably be partly covered.", "method": "Plane-wave PAW DFT in VASP 6.6.1, with its usual datasets at 450 eV. rev-vdW-DF2 made the structures, from the proposals of the learned potential PET-MAD. RPBE, BEEF-vdW and r²SCAN+rVV10 are single points on those, with all lengths scaled to each one's own lattice. The face is an ideal one, in a small cell with no other defect, and energies are electronic unless they say otherwise. The slab is Ti24Si48, 11.8 Å thick with its lowest 24 atoms held, in a cell of 0.81 nm² by 25.3 Å. Its k-mesh is 2×2 shifted for structures and 4×4 shifted for energies, which are extrapolated from a Gaussian smearing of 0.2 eV, and have a dipole correction. The slab's runs have no spin, and each state was tested for a magnet from one start in rev-vdW-DF2. Against rev-vdW-DF2's, lengths are +0.8% in RPBE, -0.1% in BEEF-vdW, -0.4% in r²SCAN+rVV10. The guest is counted from BH3 less 3/2 H2, in the gas, and the atom that it replaces from solid Si, which needn't be in equilibrium with this compound.", "search": "One Si atom was replaced in each of 4 of its planes, which belong to 2 unlike sublattices. Energies are compared within each. At each site, PET-MAD relaxed 32 starts up to 1.5 Å off the site, and DFT the lowest one or two that stayed within 2.4 Å of it and left the other atoms on theirs. Any structure in which whole planes of the film had slid was set aside, even if lower, since these values are for the unfaulted film. The guest may be lower between the atoms, on top of the face, or where a neighbour has filled the site, none of which is sought here, and nor is any barrier.", "known_errors": ["Our check against measurements, mostly quoted ones, had only lone atoms in pure metals, with no halogen and only two on a lattice site. It added the interstitials' zero-point energies. For the deepest H's energy against the enthalpy of solution in the bulk, in 14 cases (H), rev-vdW-DF2 was off by a mean 0.11 eV (24% of their mean size), and by 21% in the changes between them, which met our mark. The first figure is 42% in RPBE, 52% in BEEF-vdW and 23% in r²SCAN+rVV10. For the face's state against the deepest, beside the enthalpy of segregation, in 15 cases (C, S, Si and H), rev-vdW-DF2 was off by a mean 0.29 eV (23% of their mean size), and by 56% in the changes between them, which missed our mark. The first figure is 25% in RPBE, 25% in BEEF-vdW and 30% in r²SCAN+rVV10. Those on a lattice site were off by 0.70 eV (50%) and 0.75 eV (79%), against measurements that we had marked beforehand as weak.", "In random samples, the differences between a case's states and tops moved by a mean 0.01 eV (1% of their mean size) and at most 0.10 eV, in 174 cases, with two more k-points each way in rev-vdW-DF2. Lone atoms' formation energies then moved by a mean 0.01 eV (1% of their mean size) and at most 0.14 eV, in 171 cases. The Bader charges' grid wasn't tested.", "Our DFT code, a second code with its own datasets, differed on the energies between states and tops by a mean 0.02 eV (1% of their mean size) and at most 0.14 eV, in 122 cases, and in r²SCAN+rVV10 by a mean 0.02 eV (1% of their mean size) and at most 0.15 eV, in 122 cases. It didn't repeat the formation energies.", "On lattice sites, a larger slab moved those differences in rev-vdW-DF2 by a mean 0.11 eV (13% of their mean size) and at most 0.53 eV, in 18 cases, and the formation energies by a mean 0.09 eV (5% of their mean size) and at most 0.59 eV, in 20 cases.", "Between the atoms, a larger slab moved those differences in rev-vdW-DF2 by a mean 0.08 eV (4% of their mean size) and at most 0.37 eV, in 9 cases, and the formation energies by a mean 0.05 eV (4% of their mean size) and at most 0.20 eV, in 9 cases.", "With three times the starts, on the same potential, 1 of 119 states and 1 of 15 tops were new or over 0.05 eV lower."], "sites": [{"site_under_the_outermost_atoms_Å": 0.0, "sublattice": "A", "the_guest_lies": "in the site", "formation_energy_eV": {"rev-vdW-DF2": 0.05, "RPBE": 0.22, "BEEF-vdW": 0.14, "r²SCAN+rVV10": 0.02, "range": "0.20 eV, 186% of their mean size", "signs": "too near zero to tell"}, "energy_over_that_at_5.4_Å_eV": {"rev-vdW-DF2": 0.59, "RPBE": 0.54, "BEEF-vdW": 0.52, "r²SCAN+rVV10": 0.58, "range": "0.07 eV, 13% of their mean size", "signs": "agree"}, "in_rev-vdW-DF2": {"move_off_the_site_Å": 0.52, "height_over_the_clean_face's_outermost_atoms_Å": -0.5, "nearest_neighbours_Å": {"Si": [1.95], "Ti": [2.29, 2.29]}, "bader_charge_e": -1.36, "largest_move_of_a_film_atom_Å": 0.13, "it_and_its_neighbours_Å": "B 0.00 0.00 -0.50; Si -0.10 0.07 -2.45; Ti -2.17 -0.54 -1.01; Ti -0.26 2.22 -1.01"}}, {"site_under_the_outermost_atoms_Å": 0.3, "sublattice": "B", "the_guest_lies": "beside or over the vacancy, rather than in it", "formation_energy_eV": {"rev-vdW-DF2": 0.2, "RPBE": 0.35, "BEEF-vdW": 0.29, "r²SCAN+rVV10": 0.21, "range": "0.15 eV, 57% of their mean size", "signs": "agree"}, "energy_over_that_at_5.1_Å_eV": {"rev-vdW-DF2": -0.04, "RPBE": -0.17, "BEEF-vdW": -0.14, "r²SCAN+rVV10": -0.14, "range": "0.13 eV, 106% of their mean size", "signs": "agree"}, "in_rev-vdW-DF2": {"move_off_the_site_Å": 0.89, "height_over_the_clean_face's_outermost_atoms_Å": -1.12, "nearest_neighbours_Å": {"Si": [2.08, 2.08, 2.39], "Ti": [2.38, 2.38]}, "bader_charge_e": -1.15, "largest_move_of_a_film_atom_Å": 0.1, "it_and_its_neighbours_Å": "B 0.00 0.00 -1.12; Si 1.77 0.91 -1.73; Si -0.22 -1.98 -1.73; Ti -2.32 -0.47 -1.30; Ti -0.38 2.34 -1.30; Si -1.04 0.72 -3.15"}}, {"site_under_the_outermost_atoms_Å": 5.1, "sublattice": "B", "the_guest_lies": "in the site", "formation_energy_eV": {"rev-vdW-DF2": 0.23, "RPBE": 0.51, "BEEF-vdW": 0.43, "r²SCAN+rVV10": 0.35, "range": "0.28 eV, 74% of their mean size", "signs": "agree"}, "in_rev-vdW-DF2": {"move_off_the_site_Å": 0.03, "height_over_the_clean_face's_outermost_atoms_Å": -5.11, "nearest_neighbours_Å": {"Si": [2.31, 2.31, 2.37, 2.37], "Ti": [2.62, 2.64, 2.64, 2.66]}, "bader_charge_e": -0.84, "largest_move_of_a_film_atom_Å": 0.22, "it_and_its_neighbours_Å": "B 0.00 0.00 -5.11; Si 0.32 1.76 -3.64; Si -1.54 -0.92 -3.64; Si 1.60 0.92 -6.61; Si -0.29 -1.82 -6.61; Ti -2.10 1.45 -4.52; Ti 2.45 0.41 -4.21; Ti 0.48 -2.44 -4.21; Ti -0.78 0.54 -7.60"}}, {"site_under_the_outermost_atoms_Å": 5.4, "sublattice": "A", "the_guest_lies": "in the site", "formation_energy_eV": {"rev-vdW-DF2": -0.54, "RPBE": -0.32, "BEEF-vdW": -0.38, "r²SCAN+rVV10": -0.56, "range": "0.24 eV, 53% of their mean size", "signs": "agree"}, "in_rev-vdW-DF2": {"move_off_the_site_Å": 0.29, "height_over_the_clean_face's_outermost_atoms_Å": -5.35, "nearest_neighbours_Å": {"Si": [2.07, 2.09]}, "bader_charge_e": -1.37, "largest_move_of_a_film_atom_Å": 0.21, "it_and_its_neighbours_Å": "B 0.00 0.00 -5.35; Si 1.51 -1.04 -6.32; Si 0.24 -0.17 -3.29"}}], "run_times": ["rev-vdW-DF2 single points on a crystal at several volumes in VASP, 2 runs (2 to 6 atoms): 395 to 1,139 s each on 16 vCPUs (AMD EPYC).", "RPBE single points on a crystal at several volumes in VASP, 2 runs (2 to 6 atoms): 23 to 303 s each on 16 vCPUs (AMD EPYC, Intel Xeon).", "BEEF-vdW single points on a crystal at several volumes in VASP, 2 runs (2 to 6 atoms): 395 to 1,017 s each on 16 vCPUs (AMD EPYC).", "r²SCAN+rVV10 single points on a crystal at several volumes in VASP, 2 runs (2 to 6 atoms): 367 to 1,072 s each on 16 vCPUs (AMD EPYC).", "a search with the learned potential PET-MAD, 5 runs (72 atoms): 45 to 96 s each on 16 vCPUs (AMD EPYC, Intel Xeon).", "rev-vdW-DF2 relaxation of a slab in VASP, with the learned potential PET-MAD choosing the steps, 7 runs (72 atoms): 325 to 1,101 s each on 16 vCPUs (AMD EPYC, Intel Xeon).", "rev-vdW-DF2 single point on a slab in VASP, with Bader's charges by critic2, 5 runs (72 atoms): 769 to 1,113 s each on 16 vCPUs (AMD EPYC, Intel Xeon).", "RPBE, BEEF-vdW and r²SCAN+rVV10 single points on a slab in VASP, 5 runs (72 atoms): 3,908 to 6,052 s each on 16 vCPUs (AMD EPYC, Intel Xeon).", "rev-vdW-DF2 test for spin in VASP, 5 runs (72 atoms): 813 to 1,040 s each on 16 vCPUs (AMD EPYC, Intel Xeon).", "rev-vdW-DF2 relaxation of a molecule, and its single points in four functionals, in VASP, 2 runs (2 to 4 atoms): 132 to 462 s each on 16 vCPUs (AMD EPYC)."]}